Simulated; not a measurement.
{"formula": "Mg(NO3)2·2H2O", "space_group": "P2_1/c", "property": "relaxed structure and formation energy", "method": {"name": "r²SCAN+rVV10", "program": "dft", "known_error": "On layered crystals in our tests, it missed measured formation enthalpies by 0.08 eV per atom and volumes by 1.9% on average. Its competing phases and elements may have used one too. Put on one zero, their energies agreed within 0.13 meV per atom in nine of ten, but about one magnetic run in fifty ended in another state."}, "notes": ["The hull is built from a list of measured and predicted phases of these elements, in the same method. Most of those were relaxed by a learned potential and then loosely by DFT, which in a few left the potential's cell as it was.", "The formation energy leaves out zero-point energy, which matters with so much hydrogen.", "A label such as H1 counts that element's sites, in the structure's order.", "The formation energy is relative to hcp Mg, N₂ molecules, H₂ molecules and O₂ molecules.", "Our list of phases has no other structure of this formula, so none was compared.", "The gap in r²SCAN+rVV10 is typically 20 to 30% too narrow, by our tests."], "structure": {"cell": {"a": 5.682, "b": 5.862, "c": 8.504, "beta": 91.21}, "sites": [["Mg", "2a", 0, 0, 0], ["N", "4e", 0.2508, 0.1543, 0.3025], ["H", "4e", 0.3261, 0.7003, 0.0971], ["H", "4e", 0.3963, 0.7009, 0.4384], ["O", "4e", 0.0605, 0.1144, 0.2311], ["O", "4e", 0.2592, 0.7409, 0.4988], ["O", "4e", 0.2481, 0.2314, 0.9275], ["O", "4e", 0.4413, 0.0825, 0.2537]], "relaxed_in": "r²SCAN+rVV10", "before_relaxation": {"source": "a calculated one from the Materials Project", "space_group": "P2_1/c", "cell": {"a": 5.756, "b": 5.998, "c": 8.699, "beta": 91.3}, "sites": [["Mg", "2a", 0, 0, 0], ["N", "4e", 0.2541, 0.1563, 0.3007], ["H", "4e", 0.27, 0.6766, 0.1106], ["H", "4e", 0.4125, 0.7178, 0.485], ["O", "4e", 0.0587, 0.1235, 0.2329], ["O", "4e", 0.2506, 0.7492, 0.5107], ["O", "4e", 0.2571, 0.2313, 0.9265], ["O", "4e", 0.4378, 0.0833, 0.2482]]}}, "values": {"formation_energy_eV_per_atom": -1.047, "energy_above_hull_meV_per_atom": 0, "cohesive_energy_eV_per_atom": 3.95, "band_gap_eV": 4.03, "gap_is_direct": true, "least_direct_gap_eV": 4.03, "density_g_per_cm3": 2.16, "volume_Å3_per_atom": 9.44, "magnetic_order": "none", "dimensions_of_bonding": 2, "is_polar": false, "nearest_neighbours_Å": {"H–O": 0.97, "N–O": 1.24, "Mg–O": 2.04}, "neighbours": {"Mg": "6 O (2 at 2.04, 2 at 2.06 and 2 at 2.10 Å) [MgO₆ octahedron, angles 83 to 97°]", "N": "3 O (1 at 1.24, 1 at 1.25 and 1 at 1.26 Å)", "H1": "1 O at 0.97 Å, facing 1 O at 1.94 Å (O–H···O 159°)", "H2": "1 O at 0.97 Å, facing 1 O at 2.02 Å (O–H···O 154°)", "O1 and O3": "1 N at 1.25 to 1.26 Å and 1 Mg at 2.06 to 2.10 Å", "O2": "2 H at 0.97 Å (104° apart) and 1 Mg at 2.04 Å", "O4": "1 N at 1.24 Å"}, "lowest_mixture_of_other_formulas": [{"formula": "Mg(NO3)2·6H2O", "space_group": "P2_1/c", "share_of_atoms": 0.6, "formation_energy_eV_per_atom": -1.064, "structure_is_from": "the Materials Project"}, {"formula": "Mg(NO3)2", "space_group": "Pa-3", "share_of_atoms": 0.4, "formation_energy_eV_per_atom": -0.994, "structure_is_from": "the Materials Project"}], "energy_above_that_mixture_meV_per_atom": -11}, "measured": ["Measured: density 2.0256 g/cm³ (298 K).", "Measured: formation enthalpy -1409 kJ/mol for Mg(NO3)2(H2O)2.", "Measured: formation enthalpy -336.62 kcal/mol for Mg(NO3)2(H2O)2, or -0.97317 eV/atom (298 K).", "Measured: formation enthalpy -336.62 kcal/mol for Mg(NO3)2(H2O)2 (298 K)."], "notes_on_the_results": {"notes": ["DFT reaches this structure both by itself and after a learned potential has taken the relaxation's first steps. No distortion of lower symmetry was looked for, except any that an order of spins or orbitals brings, so the crystal may be unstable against one.", "Through its 6 O, Mg shares corners with 4 N. Through its 3 O, N shares corners with 2 Mg.", "The strongest bonds, judged by their lengths, form layers, and the shortest contact between those is H–O at 1.94 Å. Between atoms other than H it is O–O at 2.86 Å.", "No moments survive from a start with parallel spins.", "The band gap is direct, at Γ."]}, "run_times": {"relaxation_and_ground_state": ["r²SCAN+rVV10 single point, 2 runs (30 atoms, 36 k-points, spin-polarised): 6 to 8 s each on 16 vCPUs (AMD EPYC).", "r²SCAN+rVV10 relaxation, 5 runs (30 atoms): from 6 s (24 k-points, 7 steps) to 20 s (36 k-points, 13 steps) on 16 vCPUs (AMD EPYC), summing to 57 s.", "r²SCAN+rVV10 single point with band energies, 2 runs (30 atoms, 36 k-points): 6 s (bands at 5 k-points) and 11 s (bands at 96 k-points) on 16 vCPUs (AMD EPYC).", "Together these used 23 vCPU-minutes."]}}